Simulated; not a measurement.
{"formula": "Sr2NiUO6", "space_group": "P2_1/c", "property": "surface energy and band edges", "of": {"face": "(1 0 -1)", "termination": "half a plane of O, with half a plane of O at 0.40 Å and O at 1.23 Å beneath it as cut"}, "method": {"name": "r²SCAN+U (U = 2.4 eV on Ni and 1 eV on uranium) on a slab, with HSE06 for the band edges that are marked so", "program": "dft", "known_error": "Magnets with a gap are untested, and on ten faces of other crystals ionisation energies were on average 0.8 eV too low in r²SCAN and 0.4 eV off in HSE06, and up to 1.7 and 1.1 too low. No slab in those tests had a U."}, "notes": ["The slab was started in the crystal's magnetic order, and no other was tried at the face.", "The band edges are the crystal's own, and leave out the face's states in the gap.", "The moments are sizes, for each element's outermost atoms, however deep those lie. Each is within a sphere whose radius is about 0.4 of its atom's shortest bond, so a change in that bond at the face changes the value by that alone.", "The cut isn't flat, but goes round some atoms.", "The cut breaks 16.9 Sr–O (2.53 to 2.85 Å) and 8.5 Ni–O (2.09 Å) bonds per nm², besides 4.2 Sr–O (3.27 Å) contacts, for the two new faces together.", "With a U, the d or f electrons at a face may have several states, and no other was sought.", "The slab is bare and stoichiometric. A learned potential (PET-OMat) chose its cut and starting positions, from which r²SCAN+U relaxed it, with its middle held. A reconstruction may have been missed.", "The remaining notes are on the crystal's structure and ground state.", "In our tests on oxides of divalent Mn or Ni, the gap in r²SCAN with a U was mostly too narrow, by up to 1.8 eV.", "With spin–orbit coupling a gap in r²SCAN+U is usually too narrow, so it needn't be nearer the real one than the gap without.", "r²SCAN+U can choose the wrong magnetic order, or give one to a crystal that really has none."], "caution": "Some of these results are doubtful; see the notes after them.", "values": {"surface_energy_J_per_m2": 1.06, "ionisation_energy_eV": 5.74, "electron_affinity_eV": 3.77, "ionisation_energy_hse06_eV": 6.42, "electron_affinity_hse06_eV": 3.16, "gap_at_face_eV": 1.74, "filled_surface_states_above_valence_top_eV": 0.24, "tensile_surface_stress_averaged_over_directions_N_per_m": 0.0, "outer_atoms_move_out_from_slab_middle_A": {"O": -0.29}, "moment_within_spheres_of_topmost_atoms_μB": {"Ni": 1.59}, "their_moment_within_spheres_in_the_crystal_μB": {"Ni": 1.69}}, "structure": {"cell": {"a": 5.776, "b": 5.791, "c": 9.968, "beta": 125.13}, "sites": [["Sr", "4e", 0.2412, 0.0319, 0.7482], ["Ni", "2a", 0, 0, 0], ["U", "2d", 0.5, 0, 0.5], ["O", "4e", 0.1795, 0.2144, 0.4638], ["O", "4e", 0.2472, 0.7165, 0.4616], ["O", "4e", 0.322, 0.0157, 0.2504]], "relaxed_in": "r²SCAN+U (U = 2.4 eV on Ni and 1 eV on uranium)", "starting_structure": "a calculated one from the Materials Project", "slab": {"atoms": 60, "thickness_A": 17.3, "surface_cell": {"a": 5.79, "b": 8.15, "gamma": 90.0}}}, "ground_state": {"method": "r²SCAN+U", "program": "dft", "energy_above_hull_meV_per_atom": 23, "magnetic_order": "antiferromagnetic"}, "notes_on_the_results": {"notes": ["The band edges in HSE06 rest on its gap for the crystal, of 3.26 eV. Spin–orbit coupling, which is left out, may narrow this gap, as it does those of UO₃'s forms by 0.4 to 1.0 eV (Wei et al., 2025). Without it, HSE06's gaps for four of those are 0.3 to 1.3 eV wider than the measured ones.", "The surface stress isn't converged with thickness: a thinner slab gives -0.2 N/m.", "The values leave out spin–orbit coupling, which takes the crystal's gap from 1.98 to 1.71 eV, and can move both band edges."]}, "run_times": {"this_property": ["The learned potential PET-OMat, first guess at the structure, which DFT may not use (20 atoms): 11 s on 4 vCPUs (AMD EPYC).", "The learned potential PET-OMat, screening and relaxations of candidate slabs, 4 runs (at most 96 atoms): from 93 s (1 face) to 6.6 min (14 faces) on 16 vCPUs (AMD EPYC), summing to 13 min.", "r²SCAN+U relaxation in a fixed cell, 8 runs (spin-polarised, cell with vacuum): from 5.4 min (40 atoms, 9 k-points, 6 steps) to 33 min (60 atoms, 6 k-points, 11 steps) on 16 vCPUs, summing to 1.9 h.", "r²SCAN+U single point, 16 runs (spin-polarised): from 30 s (20 atoms, 48 k-points) to 9.8 min (60 atoms, 16 k-points, cell with vacuum) on 16 vCPUs, summing to 60 min.", "r²SCAN+U single point with band energies, 5 runs (spin-polarised): from 11 s (20 atoms, 30 k-points, bands at 1 k-point) to 28 min (60 atoms, 12 k-points, bands at 29 k-points, cell with vacuum) on 16 vCPUs, summing to 91 min.", "HSE06 single point with band energies (20 atoms, 30 k-points, bands at 3 k-points, spin-polarised): 4.2 min on 16 vCPUs (AMD EPYC).", "HSE06 single point, 4 runs (40 atoms, spin-polarised, cell with vacuum): from 27 min (9 k-points) to 36 min (6 k-points) on 16 vCPUs, summing to 2.1 h.", "Together these used 108 vCPU-hours.", "These runs were for 4 cuts of its faces together."]}}